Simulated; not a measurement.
{"formula": "TiFeIrAl", "space_group": "F-43m", "property": "point defect", "of": {"defect": "Ti vacancy"}, "method": {"name": "HSE06 supercell at one k-point, with the atoms held where r²SCAN left them after a search in PBEsol, and corrected for its size", "program": "VASP 6.6.1, with our DFT code for the band gap and the permittivities, and pydefect 0.10.1 for the correction"}, "notes": ["The remaining notes are on the crystal's structure and ground state.", "In an intermetallic compound, boride, carbide or silicide of a transition metal, the gap in r²SCAN can be too wide as well as too narrow."], "caution": "Some of these results are doubtful; see the notes after them.", "structure": {"cell": {"a": 5.946}, "sites": [["Ti", "4a", 0, 0, 0], ["Fe", "4c", 0.25, 0.25, 0.25], ["Ir", "4d", 0.75, 0.75, 0.75], ["Al", "4b", 0.5, 0.5, 0.5]], "relaxed_in": "r²SCAN", "starting_structure": "a calculated one from the Open Quantum Materials Database"}, "values": {"stable_charges": null, "transition_levels": null}, "ground_state": {"method": "r²SCAN", "program": "our DFT code", "energy_above_hull_meV_per_atom": 0, "magnetic_order": "none"}, "notes_on_the_results": {"notes": ["Charges from +2 to −4 were calculated, in a supercell of 64 atoms whose images lie 10.3 Å apart. There, at one mean-value k-point, away from Γ, VASP relaxed 20 defect structures with PBEsol, and then, with r²SCAN, the best at each charge that the defect held. A relaxation stops, often at its first step in the second functional, once it is predicted to gain under 4 meV more in the first or 8 meV in the second, and that gain is counted. One that runs out of steps may have up to 50 meV left. The size correction (after Kumagai and Oba) uses a static permittivity of 45.", "VASP then ran HSE06 on six of the defect's structures and on the perfect cell, with the atoms held. Those are the states that were stable in r²SCAN or might become so, and the hybrid hasn't tested any other charge. The valence-band top is the perfect cell's highest level, moved by r²SCAN's step from its k-point to the true top, and the gap of 1.6 eV is HSE06's by our DFT code. These values leave out spin–orbit coupling, which narrows the ground state's gap by 0.02 eV.", "Its levels in HSE06 aren't settled, since not every run finished soundly.", "Counting from the valence-band top, the study from r²SCAN's energies, in the same gap, has (+1/−2) unsettled at 0.52 eV; (−2/−4) at 1.10 eV. Not all of that study's levels are settled.", "These further numbers aren't settled. By HSE06's own states, at +1, 0, −2, −3 and −4, (+1/−2) lies 0.76 eV below the conduction-band bottom. The energy of so spread a hole depends on the cell. At its one k-point, the perfect crystal's highest filled level lies 0.32 eV below the valence-band top, and the hole gains up to 0.16 eV by exchange with itself."], "on_the_method": {"known_error": "This sort of defect wasn't checked systematically, but donors' levels deeper than 0.1 eV were 0.3 eV from measured ones on average, and anion vacancies' 0.5 eV."}}, "run_times": {"this_property": ["Our DFT code, r²SCAN single point (4 atoms, 6×6×6 k-mesh): 3 s on 4 vCPUs (AMD EPYC).", "Our DFT code, HSE06 single point with band energies (4 atoms, 7×7×7 k-mesh, bands at 1 k-point): 18 s on 16 vCPUs (Intel Xeon).", "Our DFT code, r²SCAN single point with band energies (4 atoms, 7×7×7 k-mesh, bands at 4 k-points): 3 s on 4 vCPUs (AMD EPYC).", "Our DFT code, r²SCAN DFPT Γ-point phonons, permittivity and Born charges with their ground state (4 atoms, 9×9×9 k-mesh, 14×14×14 k-mesh for the density and further k-points of its own for the field's response): 46 s on 4 vCPUs (AMD EPYC).", "pydefect, finite-size charge corrections, 27 runs: 1 to 3 s each on 4 vCPUs, summing to 55 s.", "Its runs, timed or not, include those on the perfect crystal, and the semilocal search for the defect's structures."]}}